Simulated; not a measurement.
{"formula": "Rb3KNp2Se6", "space_group": "C2/m", "property": "effective masses", "method": {"name": "r²SCAN+rVV10 without spin–orbit coupling or phonons, as the bare bands' conductivity masses, averaged over each edge's carriers at 300 K", "program": "The DFT code and BoltzTraP2 26.3.1"}, "notes": ["A carrier's mass is the harmonic mean over directions.", "The distance to the next band is the least at one k-point, among the states within 0.1 eV of the edge.", "The moments are held in their order, which a real crystal may have lost at 300 K. Another order, even of nearly the same energy, can halve or double a heavy mass.", "Values are capped at 50 mₑ. A heavier mass is only rough, and the interpolation's noise can make it far too light.", "In reality an actinide's 5f bands are much changed by spin–orbit coupling and by correlation, which are left out, so the figures for any edge that is made of them are only a rough guide.", "Coordinates of k are in the reciprocal axes of the conventional cell.", "The remaining notes are on the crystal's structure and ground state.", "A partly filled 5f shell has several states in r²SCAN, and a calculation can end in one that is up to 0.1 eV per atom above the lowest, with another gap and another ranking of the magnetic orders.", "The ground state's moments on neptunium are the spins alone, without the orbital moments that spin–orbit coupling brings. The real moments on neptunium, and their order, may be quite different, or they may vanish.", "r²SCAN puts the filled 5f levels of neptunium too high and the empty ones too low, so the real gap may be much wider than r²SCAN's.", "With spin–orbit coupling a gap in r²SCAN+rVV10 is usually too narrow, so it needn't be nearer the real one than the gap without.", "r²SCAN+rVV10 can choose the wrong magnetic order, or give one to a crystal that really has none."], "caution": "Some of these results are doubtful; see the notes after them.", "structure": {"cell": {"a": 19.929, "b": 4.303, "c": 9.469, "beta": 106.08}, "sites": [["Rb", "2a", 0, 0, 0], ["Rb", "4i", 0.3461, 0, 0.6675], ["K", "2c", 0, 0, 0.5], ["Np", "4i", 0.3319, 0, 0.1689], ["Se", "4i", 0.1725, 0, 0.6343], ["Se", "4i", 0.1804, 0, 0.0477], ["Se", "4i", 0.4717, 0, 0.2403]], "relaxed_in": "r²SCAN+rVV10", "starting_structure": "a calculated one from the Alexandria database"}, "values": {"electron_mass_mₑ": 19, "electron_masses_by_direction_mₑ": {"along b": 6.5, "at 25° from [101]": "over 50", "at 16° from [10−1]": "over 50"}, "electron_density_of_states_mass_mₑ": 17, "effective_density_of_conduction_states_at_300_K_per_cm3": 1.8e+21, "conduction_bottom_at": "near k = (1, 0.37, −0.5)", "distance_to_the_next_conduction_band_of_its_spin_eV": 0.07, "hole_mass_mₑ": 5.5, "hole_masses_by_direction_mₑ": {"at 28° from the normal to the ab plane": 2.7, "along b": 9.9, "at 6° from [10−1]": 14}, "hole_density_of_states_mass_mₑ": 5.3, "effective_density_of_valence_states_at_300_K_per_cm3": 3.1e+20, "valence_top_at": "Γ", "distance_to_the_next_valence_band_of_its_spin_eV": 0.07}, "ground_state": {"method": "r²SCAN+rVV10", "program": "dft", "energy_above_hull_meV_per_atom": 37, "magnetic_order": "antiferromagnetic", "kind_of_order_is_decided_in_this_method": false}, "notes_on_the_results": {"notes": ["The conduction band comes within 0.02 eV of its bottom at a point near k = (0.61, 0.37, −0.29) too.", "Electrons, whose edge lies at a point near k = (1, 0.37, −0.5): 6.53 mₑ along b, 170 at 25° from [101] and 2600 at 16° from [10−1], with a harmonic mean of 18.8. Their band comes within 0.02 eV of that edge at a point near k = (0.61, 0.37, −0.29). Their density-of-states mass, with all bands and valleys, is 17.5 mₑ. At the edge's own wavevector, the next band of its spin lies 0.14 eV higher. Among the states within 0.1 eV of the edge, that vertical distance falls to about 0.07 eV.", "HSE06 puts the conduction bottom at zone-boundary point k = (0.5, 0.5, −0.5), so the electrons' masses may differ from these.", "HSE06 puts the valence top at zone-boundary point k = (1, 0, 0), so the holes' masses may differ from these.", "The gap of these bands, 0.93 eV, is well under HSE06's, 1.82, so their edges may be other states than the real ones, or have other shapes.", "The remaining notes are on the crystal's structure and ground state.", "Against the structure on which the magnetic orders were first compared, the lowest one's relaxation strains the crystal by up to 1.9%."], "on_the_method": {"known_error": "We have no test on magnets or on bands as narrow as its electrons' and holes', whose masses depend strongly on the functional, and whose real carriers often hop as small polarons."}}, "run_times": {"this_property": ["r²SCAN+rVV10 single point with band energies, 6 runs (12 atoms, 288 k-points, spin-polarised): from 4.7 min (bands at 76 k-points) to 9.1 min (bands at 291 k-points) on 16 vCPUs (Intel Xeon), summing to 41 min.", "BoltzTraP2, band interpolation and Boltzmann transport (12 atoms, 16 bands, 377 irreducible k-points): 12 s on 4 vCPUs (AMD EPYC).", "Together these used 11 vCPU-hours."]}}